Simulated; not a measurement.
{"formula": "Mg3Zn8Sn", "space_group": "P3m1", "property": "relaxed structure and formation energy", "method": {"name": "r²SCAN", "program": "dft", "known_error": "On alloys and other crystals with few anions or none in our tests, it missed measured formation enthalpies by 0.05 eV per atom and volumes by 1.5% on average. Its competing phases and elements may have used any of our builds. Put on one zero, their energies agreed within 0.13 meV per atom in nine of ten, but about one magnetic run in fifty ended in another state."}, "notes": ["A learned potential took the relaxation's first steps, and DFT finished it. No distortion of lower symmetry was looked for, except any that an order of spins or orbitals brings, so the crystal may be unstable against one.", "The values with spin–orbit coupling rest on a further run, with no atom moved. All the others leave it out.", "The hull is built from a list of measured and predicted phases of these elements, in the same method. Most of those were relaxed by a learned potential and then loosely by DFT, which in a few left the potential's cell as it was.", "The states at the Fermi level are averaged over about 0.1 eV.", "A label such as Mg1 counts that element's sites, in the structure's order.", "The formation energy is relative to hcp Mg, hcp Zn and grey Sn.", "Our list of phases has no other structure of this formula, so none was compared.", "r²SCAN puts grey tin, the reference for Sn, about 0.1 eV per atom too far below white tin, the metal (against the real difference in Mehl et al., arXiv:2010.07168). So a metal's formation energy can be about 0.1 eV too high for each Sn atom, as our fit to measured intermetallics also finds, with a wide scatter. That changes its energy above the hull only where elemental Sn is a competing phase."], "structure": {"cell": {"a": 5.186, "c": 8.588}, "sites": [["Mg", "1a", 0, 0, 0], ["Mg", "1a", 0, 0, 0.3653], ["Mg", "1b", "1/3", "2/3", 0.4911], ["Zn", "1c", "2/3", "1/3", 0.4354], ["Zn", "1c", "2/3", "1/3", 0.9347], ["Zn", "3d", 0.4983, 0.5017, 0.1875], ["Zn", "3d", 0.8366, 0.1634, 0.6758], ["Sn", "1b", "1/3", "2/3", 0.8675]], "relaxed_in": "r²SCAN", "before_relaxation": {"source": "a calculated one from the Alexandria database", "space_group": "P3m1", "cell": {"a": 5.33, "c": 8.496}, "sites": [["Mg", "1a", 0, 0, 0], ["Mg", "1a", 0, 0, 0.3734], ["Mg", "1b", "1/3", "2/3", 0.4975], ["Zn", "1c", "2/3", "1/3", 0.441], ["Zn", "1c", "2/3", "1/3", 0.9383], ["Zn", "3d", 0.4973, 0.5027, 0.1915], ["Zn", "3d", 0.8375, 0.1625, 0.6831], ["Sn", "1b", "1/3", "2/3", 0.8725]]}}, "values": {"formation_energy_eV_per_atom": -0.07, "energy_above_hull_meV_per_atom": 56, "cohesive_energy_eV_per_atom": 1.75, "band_gap_eV": 0.0, "states_at_fermi_level_per_eV_per_atom": 0.24, "unenhanced_sommerfeld_coefficient_mJ_per_K2_per_mol_of_atoms": 0.57, "density_g_per_cm3": 5.93, "volume_Å3_per_atom": 16.67, "magnetic_order": "none", "formation_energy_with_spin_orbit_eV_per_atom": -0.07, "band_gap_with_spin_orbit_eV": 0.0, "states_at_fermi_level_with_spin_orbit_per_eV_per_atom": 0.24, "dimensions_of_bonding": 3, "is_polar": true, "nearest_neighbours_Å": {"Zn–Zn": 2.54, "Mg–Zn": 3.0, "Zn–Sn": 3.05}, "neighbours": {"Mg1": "12 Zn (9 at 3.05 and 3 at 3.15 Å), 1 Mg at 3.14 Å and 3 Sn at 3.20 Å", "Mg2": "12 Zn (6 at 3.01, 3 at 3.04 and 3 at 3.05 Å) and 4 Mg (1 at 3.14 and 3 at 3.18 Å)", "Mg3": "12 Zn (3 at 3.00, 3 at 3.03 and 6 at 3.04 Å), 3 Mg at 3.18 Å and 1 Sn at 3.23 Å", "Zn1": "6 Zn (3 at 2.57 and 3 at 2.61 Å) and 6 Mg (3 at 3.03 and 3 at 3.05 Å) [icosahedron]", "Zn2": "6 Zn (3 at 2.65 and 3 at 2.70 Å), 3 Mg at 3.05 Å and 3 Sn at 3.05 Å [icosahedron]", "Zn3": "6 Zn at 2.57 to 2.65 Å, 5 Mg (1 at 3.00, 2 at 3.01 and 2 at 3.05 Å) and 1 Sn at 3.12 Å [icosahedron]", "Zn4": "6 Zn at 2.54 to 2.70 Å, 4 Mg (3 at 3.04 and 1 at 3.15 Å) and 2 Sn at 3.07 Å [icosahedron]", "Sn": "12 Zn (3 at 3.05, 6 at 3.07 and 3 at 3.12 Å) and 4 Mg (3 at 3.20 and 1 at 3.23 Å)"}, "lowest_mixture_of_other_formulas": [{"formula": "MgZn2", "space_group": "P6_3/mmc", "share_of_atoms": 0.607, "formation_energy_eV_per_atom": -0.165, "structure_is_from": "the Materials Project"}, {"formula": "Mg2Zn11", "space_group": "Pm-3", "share_of_atoms": 0.309, "formation_energy_eV_per_atom": -0.084, "structure_is_from": "the Materials Project"}, {"formula": "Sn", "share_of_atoms": 0.083}], "energy_above_that_mixture_meV_per_atom": 56}, "notes_on_the_results": {"notes": ["No lower state came from starting with parallel spins."]}, "run_times": {"relaxation_and_ground_state": ["The learned potential PET-MAD, first guess at the structure, which DFT may not use (12 atoms): 14 s on 4 vCPUs (AMD EPYC).", "r²SCAN single point, 5 runs (12 atoms): from 14 s (196 k-points, light settings) to 38 s (576 k-points) on 4 vCPUs (AMD EPYC), summing to 2.2 min.", "r²SCAN relaxation, 2 runs (12 atoms, 5 steps): 12 s (243 k-points) and 20 s (576 k-points) on 16 vCPUs (AMD EPYC).", "r²SCAN single point with band energies (12 atoms, 288 k-points, bands at 173 k-points): 21 s on 16 vCPUs (AMD EPYC).", "r²SCAN single point with density of states (12 atoms, 144 k-points, 1,152-point k-mesh for the density of states): 13 s on 16 vCPUs (AMD EPYC).", "r²SCAN+SOC single point with density of states (12 atoms, 144 k-points, 1,152-point k-mesh for the density of states): 37 s on 16 vCPUs (AMD EPYC).", "Together these used 37 vCPU-minutes."]}}